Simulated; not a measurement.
{"formula": "WO3", "space_group": "R-3c", "property": "phonon spectrum", "method": {"name": "harmonic phonons by finite displacements in r²SCAN", "program": "Our DFT code for the forces and phonopy 4.13 for the interpolation, with our own scripts for the force constants and sums", "known_error": "In our tests of r²SCAN, 11 of 136 crystals with a measured structure had an imaginary mode, and in 7 crystals whose lowest mode was at 20i to 73i cm⁻¹, VASP's lay within 9 cm⁻¹ of it."}, "notes": ["The force constants are from frozen waves at 4 distinct wavevectors, on a superlattice that is at least 10 Å across.", "The LO–TO splitting is from Born charges and ε∞ found by perturbation theory in our DFT code with r²SCAN.", "The zone's boundary is listed only where a wave doubles the cell.", "The dispersion's lines are in the reciprocal axes of the conventional cell, and run from Γ up to the wave that doubles the primitive cell. A point with * is interpolated, which is least sure for the lowest branches, and can make a real mode imaginary. At ζ = 0 the longitudinal modes have their shift for that direction.", "A negative frequency is an imaginary one.", "Wavevectors q are in the reciprocal axes of the conventional cell.", "The values leave out spin–orbit coupling.", "The remaining notes are on the crystal's structure and ground state.", "The gap in r²SCAN is typically 20 to 30% too narrow, by our tests.", "With spin–orbit coupling a gap in r²SCAN is usually too narrow, so it needn't be nearer the real one than the gap without."], "caution": "Some of these results are doubtful; see the notes after them.", "structure": {"cell": {"a": 5.245, "c": 13.153}, "sites": [["W", "6b", 0, 0, 0], ["O", "18e", 0.4353, 0, 0.25]], "relaxed_in": "r²SCAN", "starting_structure": "a calculated one from the Open Quantum Materials Database"}, "values": {"has_imaginary_modes": true, "most_imaginary_frequency_cm-1": -287, "most_imaginary_at": "Γ", "highest_frequency_cm-1": 1063, "optical_frequencies_at_gamma_cm-1": [-287, -270, -270, 102, 102, 212, 224, 236, 236, 325, 325, 347, 445, 461, 461, 542, 542, 562, 572, 572, 1063], "frequencies_at_zone_boundary_cm-1": {"q = (0, 1/2, 1)": [-199, -190, -132, 90, 96, 135, 213, 221, 255, 303, 319, 331, 363, 371, 375, 404, 435, 462, 468, 530, 538, 611, 977, 1025], "q = (1/2, 0, 1/2)": [113, 113, 133, 133, 151, 151, 197, 197, 220, 220, 288, 288, 374, 374, 393, 393, 439, 439, 573, 573, 584, 584, 1002, 1002], "q = (0, 0, 3/2)": [127, 127, 127, 127, 177, 177, 202, 202, 202, 202, 290, 290, 390, 390, 390, 390, 425, 425, 584, 584, 584, 584, 1003, 1003]}, "dispersion_cm-1": {"(ζ, 0, 0)": {"ζ = 0": [-287, -270, 0, 0, 0, 102, 102, 212, 224, 230, 236, 287, 325, 347, 431, 445, 461, 461, 542, 542, 562, 572, 912, 1063], "ζ = 3/8*": [-150, -113, 96, 121, 139, 155, 184, 198, 210, 241, 293, 300, 315, 359, 412, 425, 434, 458, 546, 564, 568, 594, 961, 1041], "ζ = 3/4*": [-139, 119, 124, 134, 145, 180, 198, 214, 218, 243, 267, 317, 326, 351, 391, 428, 433, 446, 531, 575, 583, 589, 976, 1024], "ζ = 9/8*": [-139, -73, 106, 125, 151, 172, 174, 182, 235, 251, 270, 324, 326, 346, 418, 421, 426, 446, 539, 562, 587, 600, 965, 1035], "ζ = 3/2": [-199, -190, -132, 90, 96, 135, 213, 221, 255, 303, 319, 331, 363, 371, 375, 404, 435, 462, 468, 530, 538, 611, 977, 1025]}, "(ζ, ζ, 0)": {"ζ = 0": [-287, -270, 0, 0, 0, 102, 102, 212, 224, 230, 236, 287, 325, 347, 431, 445, 461, 461, 542, 542, 562, 572, 912, 1063], "ζ = 1/6*": [-216, -157, 87, 97, 106, 144, 164, 203, 224, 238, 282, 294, 296, 352, 426, 430, 444, 461, 553, 557, 562, 587, 945, 1052], "ζ = 1/4*": [-162, 104, 123, 127, 159, 165, 187, 207, 226, 236, 268, 299, 323, 368, 388, 422, 437, 457, 545, 554, 577, 586, 974, 1032], "ζ = 1/3*": [-136, 29, 82, 126, 168, 191, 206, 226, 236, 272, 283, 316, 327, 349, 384, 395, 449, 450, 522, 546, 560, 598, 1000, 1006], "ζ = 1/2": [-199, -190, -132, 90, 96, 135, 213, 221, 255, 303, 319, 331, 363, 371, 375, 404, 435, 462, 468, 530, 538, 611, 977, 1025]}, "(0, 0, ζ)": {"ζ = 0": [-270, -270, 0, 0, 0, 102, 102, 212, 224, 236, 236, 325, 325, 347, 392, 445, 461, 461, 542, 542, 572, 572, 913, 1063], "ζ = 3/8*": [-247, -247, 45, 45, 61, 122, 122, 218, 220, 242, 242, 323, 323, 344, 395, 443, 457, 457, 540, 540, 581, 581, 921, 1060], "ζ = 3/4*": [-179, -179, 88, 88, 113, 154, 154, 211, 235, 251, 251, 326, 326, 333, 404, 440, 445, 445, 545, 545, 594, 594, 942, 1050], "ζ = 9/8*": [-28, -28, 120, 120, 151, 176, 176, 196, 237, 237, 261, 315, 352, 352, 415, 423, 423, 434, 563, 563, 597, 597, 971, 1030], "ζ = 3/2": [127, 127, 127, 127, 177, 177, 202, 202, 202, 202, 290, 290, 390, 390, 390, 390, 425, 425, 584, 584, 584, 584, 1003, 1003]}}, "density_of_states": {"bin_width_cm-1": 100, "percent_of_modes": [4, 17, 17, 16, 13, 15, 1, 0, 0, 4, 4], "percent_imaginary": 7.5}, "mean_frequency_cm-1": null, "zero_point_energy_meV_per_atom": null, "vibrational_entropy_J_per_K_mol_atoms": null, "isochoric_heat_capacity_J_per_K_mol_atoms": null}, "ground_state": {"method": "r²SCAN", "program": "our DFT code", "energy_above_hull_meV_per_atom": 40, "magnetic_order": "none"}, "notes_on_the_results": {"notes": ["There are imaginary modes at 2 of the 4 wavevectors that were calculated. The lowest calculated mode is 287i cm⁻¹ at Γ. It has 79% of its kinetic energy on O and 21% on W, and moves the atoms mostly along c. O moves furthest. So the crystal would distort at 0 K.", "The optical frequencies at Γ are without the shift of the longitudinal modes, which takes none above the highest.", "The sums over the modes don't count as values, since they need every mode to be real. With every imaginary mode, which is 7.5% of all, taken as a real one of the same size, the sums over the zone give a mean frequency of 371 cm⁻¹, a zero-point energy of 68.9 meV per atom, and at 298 K an entropy of 19.6 and a heat capacity of 18.9 J/(K·mol of atoms). The lowest gap in the spectrum runs from 611 to 912 cm⁻¹.", "The remaining notes are on the crystal's structure and ground state.", "The crystal lies 40 meV per atom above another structure of this formula, a measured one (COD 2106293) in space group P-1."]}, "run_times": {"this_property": ["Our DFT code, r²SCAN single point, 7 runs (8 atoms, 6×6×6 k-mesh): 7 to 16 s each on 4 vCPUs (AMD EPYC), summing to 93 s.", "Our DFT code, r²SCAN single point, 17 runs (16 atoms, 108 k-points): 9 to 13 s each on 16 vCPUs (AMD EPYC), summing to 3.0 min.", "Our DFT code, r²SCAN DFPT permittivity and Born charges with their ground state (8 atoms, 6×6×6 k-mesh, 8×8×8 k-mesh for the density and further k-points of its own for the field's response): 27 s on 16 vCPUs (AMD EPYC).", "phonopy, phonon spectrum and thermal properties from given force constants (8 atoms): 3 s on 4 vCPUs (AMD EPYC).", "phonopy, phonon density of states from given force constants (8 atoms): 2 s on 4 vCPUs (AMD EPYC).", "phonopy, phonon dispersion from given force constants (8 atoms): 3 s on 4 vCPUs (AMD EPYC).", "Together these used 62 vCPU-minutes."]}}